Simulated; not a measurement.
{"property": "hyperfine couplings of a paramagnetic defect, as ESR and ENDOR would see them", "host": "wurtzite GaN", "formula": "GaN", "defect": "Al on a site of Ga next to Ca on a site of Ga", "symbol": "Al_Ga–Ca_Ga", "charge": 0, "spin_S": "1/2", "method": "Every coupling is calculated by DFT, and not measured, in the plane-wave PAW program VASP 6.6.1 (a patched build), with the tensors as in Szász, Hornos, Marsman and Gali (Phys. Rev. B 88, 075202). Each is under its method's name: the screened hybrid HSE06; DD-PBE0, an unscreened hybrid with a share of 1/ε∞ = 0.184 of exact exchange (with ε∞ from r²SCAN in our DFT code); the meta-GGA r²SCAN; or the GGA PBEsol. With less exact exchange a trapped carrier tends to spread further. The cell has 156 sites, on r²SCAN's lattice from our DFT code, with the Γ point alone, a cutoff of 405 eV and the PAW files Al_GW, Ca_sv_GW, Ga_d_GW and N. The starting structure and the spin came from an earlier search over sites, shapes and spins, in r²SCAN and HSE06 in our DFT code. HSE06 relaxed it at that spin, aiming at forces under 0.05 eV/Å. Each method was then made self-consistent at that one structure and spin, from HSE06's orbitals. To show the one k-point's error, which is probably smaller in the hybrids, PBEsol was also run on a 2×2×2 Monkhorst–Pack mesh. The contact term includes VASP's perturbative term for the core's polarisation at N, which VASP finds with a GGA's potential in every method. It leaves out the frozen core's polarisation at Al, Ca and Ga. The calculation is scalar-relativistic, with no spin–orbit coupling, and so has no g shift and no orbital term. It has no vibrations either. Nuclear spins, moments and abundances are from EasySpin's table, after Stone (IAEA INDC(NDS)-0658 and 0650).", "lab_check": "For nuclei other than transition-metal guests' own, the method passed its check against 73 measured couplings of 45 centres: HSE06's median error in a coupling's size was 7%, with 65 within 30%. DD-PBE0's was 7%, r²SCAN's 10% and PBEsol's 19%. HSE06's median error in 16 measured quadrupole couplings' sizes was 8%, and 58 of 71 centres had the point group of their source's model. Signs weren't checked, and many of the measured values were read from abstracts or from others' tables. Another 8 measured centres have no finished calculation.", "known_error": "In tests in HSE06 on a few centres, the largest coupling of the atom with the most spin changed by up to 7% in a cell twice as large (5 centres, in SiC, AlN, Si₃N₄ and HfO₂), by up to 3% with a higher cutoff and finer grids (9 centres), and by under 1% when relaxed further (10). In the first two of those tests, weaker couplings changed by up to 11% and 6%. All of those were at the Γ point. For five more centres in smaller cells of InGaZnO₄, In₂O₃ and ZnO, three of them at a mean-value point, the higher cutoff and finer grids changed none by over 4%. In narrower gaps the spin reaches further, and the errors are larger: for Se⁺ in Si, in PBEsol, 512 sites on a mesh changed the nearest Si's coupling by about 20%, and a weaker one by over a factor of two. Each PAW file was tested on a few small radicals or free ions, against all-electron X2C in PySCF in the same functional, with the coupling's operator by our own code. Each isotope below has VASP's error in a for the worst test with s-like spin, and for the worst with pure p or d spin, whose a comes from polarisation alone, where there was such a test. Those errors are percentages of the all-electron HSE06 value, and a positive one lies on the side away from zero. With p or d spin, much of r²SCAN's and PBEsol's difference from HSE06 in a is this error in the core's treatment, so b and the atoms' spins compare the functionals more fairly. The field gradients weren't tested in that way. Quadrupole couplings of B, Zn, Ga, Ge and In may be somewhat off. Searching 61 defects again, with three times the random moves, found a lower state at 7 of their 183 stable charges (4%).", "definitions": "Couplings are for H = S·A·I, with the state's whole spin S, and include the sign of the isotope's magnetic moment. The isotropic part a is the contact term. The axial part b is half of the dipolar principal value of largest size, so an axial tensor has a + 2b along its axis and a − b across it. At g = 2, 28.0 MHz splits a line by 1 mT. Vzz is the electric field gradient's principal value of largest size, and η is |Vxx − Vyy|/|Vzz|. In the methods other than HSE06, b and Vzz are from the principal values whose axes lie nearest to HSE06's. An atom's spin is the net spin, in electrons, of all the space that is nearer to it than to any other atom, so a vacancy's is shared among its neighbours. The parts by angular momentum are those within its PAW sphere, which misses much of a diffuse orbital and can take in some of a neighbour's. Places are in Å from the defect's middle. They and the axes are in the Cartesian frame of the primitive cell below. A small v is a vacancy.", "notes": ["The quadrupole coupling of Al may be somewhat too small, through its PAW file."], "structure_in_HSE06": {"in_words": "One Al lies on a 4-fold site of Ga, with 4 N at 1.84 to 1.91 Å. One Ca lies on a 4-fold site of Ga, with 4 N at 2.20 to 2.26 Å. Those two atoms are 3.30 Å apart.", "atoms_as_element_x_y_z_spin": ["Al 0.84 1.42 0.05 0.00", "Ca -0.84 -1.42 -0.05 0.04", "N -0.72 0.71 -0.63 0.01", "N 0.86 3.21 -0.56 0.00", "N 2.38 0.48 -0.56 0.00", "N 0.83 1.37 1.96 0.00", "N 1.03 -2.42 -0.65 0.01", "N -0.77 -1.39 2.19 0.00", "N -2.71 -2.51 -0.71 0.76"]}, "spin_on_all_atoms_by_element": {"HSE06": {"Al": 0.0, "Ca": 0.04, "Ga": -0.02, "N": 0.98}, "DD-PBE0": {"Al": 0.0, "Ca": 0.04, "Ga": -0.02, "N": 0.98}, "r²SCAN": {"Al": 0.0, "Ca": 0.04, "Ga": -0.03, "N": 0.99}, "PBEsol": {"Al": 0.0, "Ca": 0.03, "Ga": 0.0, "N": 0.97}, "PBEsol on the mesh": {"Al": 0.0, "Ca": 0.03, "Ga": 0.0, "N": 0.96}}, "isotopes": {"⁴³Ca": {"I": "7/2", "γ/2π_MHz/T": -2.869, "Q_barn": -0.0408, "natural_abundance_percent": 0.135, "tests_on_radicals": {"with s-like spin": {"all_electron_a_in_HSE06_MHz": -299, "VASP's_error_percent": {"HSE06": 2, "r²SCAN": 3, "PBEsol": 3}}, "VASP's_error_in_b_in_HSE06_percent": -3}}, "²⁷Al": {"I": "5/2", "γ/2π_MHz/T": 11.103, "Q_barn": 0.1466, "natural_abundance_percent": 100.0, "tests_on_radicals": {"with s-like spin": {"all_electron_a_in_HSE06_MHz": 640, "VASP's_error_percent": {"HSE06": -1, "r²SCAN": -5, "PBEsol": 0}}, "with pure p spin": {"all_electron_a_in_HSE06_MHz": -118, "VASP's_error_percent": {"HSE06": 4, "r²SCAN": 11, "PBEsol": -4}}, "VASP's_error_in_b_in_HSE06_percent": 0}}, "¹⁴N": {"I": "1", "γ/2π_MHz/T": 3.078, "Q_barn": 0.02044, "natural_abundance_percent": 99.632, "tests_on_radicals": {"with s-like spin": {"all_electron_a_in_HSE06_MHz": 127, "VASP's_error_percent": {"HSE06": 2, "r²SCAN": 13, "PBEsol": 5}}, "with pure p spin": {"all_electron_a_in_HSE06_MHz": 26.2, "VASP's_error_percent": {"HSE06": 6, "r²SCAN": 67, "PBEsol": 22}}, "VASP's_error_in_b_in_HSE06_percent": 3}}, "⁶⁹Ga": {"I": "3/2", "γ/2π_MHz/T": 10.248, "Q_barn": 0.171, "natural_abundance_percent": 60.108, "tests_on_radicals": {"with s-like spin": {"all_electron_a_in_HSE06_MHz": 1783, "VASP's_error_percent": {"HSE06": -1, "r²SCAN": -3, "PBEsol": 0}}, "with pure p spin": {"all_electron_a_in_HSE06_MHz": -310, "VASP's_error_percent": {"HSE06": 22, "r²SCAN": 31, "PBEsol": 5}}, "VASP's_error_in_b_in_HSE06_percent": -2}}}, "about_the_shells": "No symmetry was imposed on the runs. The approximate point group has those of the crystal's operations that keep the nearby atoms within 0.07 Å (0.2 Å in a flexible network, if its bonds match), and the main spins and their couplings within 15%, in HSE06 or on a mesh if one was run. Spins and tensors are averaged over it, since the supercell and its k-point often have less symmetry than the defect. Where they split like nuclei by more than that, the group found is too low. A shell is the nuclei of one element that lie about as far from the defect's middle and whose principal values match within about 5% of the largest, by symmetry or by chance. Its values are their mean, and its place, neighbours and axis are those of one of them. Only the defect's own atoms, those with the most spin and the most strongly coupled are given, and none that lies nearly as close to the defect's image in the next cell. The values are for one frozen structure, whose spin can be gathered on fewer atoms than ESR finds. A real centre that hops or tunnels between like distortions shows their average, and one on another of the host's sites may differ.", "approximate_point_group": "C1", "shells": [{"nucleus": "⁴³Ca", "count": 1, "role": "the defect's own", "place_Å": "-0.84 -1.42 -0.05", "from_the_nearest_atom_with_the_most_spin_Å": 2.26, "neighbours": "4 N at 2.20 to 2.26 Å", "spin_on_each_atom": {"HSE06": 0.042, "DD-PBE0": 0.04, "r²SCAN": 0.037, "PBEsol": 0.03, "PBEsol on the mesh": 0.034}, "spin_in_its_sphere_in_HSE06": {"s": 0.003, "p": 0.012, "d": 0.027}, "isotropic_a_MHz": {"HSE06": -12.0, "DD-PBE0": -5.84, "r²SCAN": -1.42, "PBEsol": 4.33, "PBEsol on the mesh": 5.95}, "axial_b_MHz": {"HSE06": -6.99, "DD-PBE0": -6.91, "r²SCAN": -6.35, "PBEsol": -4.63, "PBEsol on the mesh": -5.64}, "principal_values_in_HSE06_MHz": [-26.0, -5.08, -5.03], "axis_of_b_in_HSE06": "0.84 0.48 0.26", "quadrupole_coupling_eQVzz/h_MHz": {"HSE06": -3.48, "DD-PBE0": -3.32, "r²SCAN": -2.67, "PBEsol": -1.51, "PBEsol on the mesh": -2.05}, "η_in_HSE06": 0.27}, {"nucleus": "²⁷Al", "count": 1, "role": "the defect's own", "place_Å": "0.84 1.42 0.05", "from_the_nearest_atom_with_the_most_spin_Å": 5.34, "neighbours": "4 N at 1.84 to 1.91 Å", "spin_on_each_atom": {"HSE06": 0.0, "DD-PBE0": 0.0, "r²SCAN": 0.0, "PBEsol": 0.0, "PBEsol on the mesh": 0.0}, "isotropic_a_MHz": {"HSE06": -0.31, "DD-PBE0": -0.47, "r²SCAN": -0.98, "PBEsol": -1.46, "PBEsol on the mesh": -1.61}, "axial_b_MHz": {"HSE06": 0.14, "DD-PBE0": 0.14, "r²SCAN": 0.13, "PBEsol": 0.12, "PBEsol on the mesh": 0.15}, "principal_values_in_HSE06_MHz": [-0.46, -0.45, -0.03], "axis_of_b_in_HSE06": "0.63 0.75 0.20", "quadrupole_coupling_eQVzz/h_MHz": {"HSE06": -3.81, "DD-PBE0": -3.79, "r²SCAN": -3.69, "PBEsol": -3.77, "PBEsol on the mesh": -3.73}, "η_in_HSE06": 0.69}, {"nucleus": "¹⁴N", "count": 1, "role": "the one with the most spin in HSE06", "place_Å": "-2.71 -2.51 -0.71", "neighbours": "3 Ga at 1.96 to 1.98 Å and 1 Ca at 2.26 Å", "spin_on_each_atom": {"HSE06": 0.765, "DD-PBE0": 0.716, "r²SCAN": 0.626, "PBEsol": 0.397, "PBEsol on the mesh": 0.442}, "spin_in_its_sphere_in_HSE06": {"s": 0.02, "p": 0.505}, "isotropic_a_MHz": {"HSE06": 28.0, "DD-PBE0": 24.9, "r²SCAN": 42.3, "PBEsol": 12.7, "PBEsol on the mesh": 13.7}, "core's_part_of_a_in_HSE06_MHz": -36.6, "axial_b_MHz": {"HSE06": 36.0, "DD-PBE0": 34.0, "r²SCAN": 30.1, "PBEsol": 18.3, "PBEsol on the mesh": 20.5}, "principal_values_in_HSE06_MHz": [100.0, -8.03, -7.98], "axis_of_b_in_HSE06": "0.82 0.48 0.31", "quadrupole_coupling_eQVzz/h_MHz": {"HSE06": 3.99, "DD-PBE0": 3.56, "r²SCAN": 2.62, "PBEsol": 0.47, "PBEsol on the mesh": 0.89}, "η_in_HSE06": 0.02}, {"nucleus": "⁶⁹Ga", "count": 1, "place_Å": "-2.39 -4.26 0.09", "from_the_nearest_atom_with_the_most_spin_Å": 1.96, "neighbours": "4 N at 1.92 to 1.96 Å", "spin_on_each_atom": {"HSE06": -0.008, "DD-PBE0": -0.007, "r²SCAN": -0.008, "PBEsol": -0.002, "PBEsol on the mesh": -0.002}, "spin_in_its_sphere_in_HSE06": {"s": -0.006, "p": -0.012, "d": 0.008}, "isotropic_a_MHz": {"HSE06": -97.4, "DD-PBE0": -93.0, "r²SCAN": -91.6, "PBEsol": -56.9, "PBEsol on the mesh": -59.5}, "axial_b_MHz": {"HSE06": 1.35, "DD-PBE0": 1.79, "r²SCAN": 2.2, "PBEsol": 2.45, "PBEsol on the mesh": 2.5}, "principal_values_in_HSE06_MHz": [-99.7, -97.8, -94.7], "axis_of_b_in_HSE06": "0.61 0.76 0.21", "quadrupole_coupling_eQVzz/h_MHz": {"HSE06": 21.6, "DD-PBE0": 20.5, "r²SCAN": 17.9, "PBEsol": 13.7, "PBEsol on the mesh": 14.4}, "η_in_HSE06": 0.27}, {"nucleus": "⁶⁹Ga", "count": 1, "place_Å": "-4.07 -1.35 0.09", "from_the_nearest_atom_with_the_most_spin_Å": 1.96, "neighbours": "4 N at 1.93 to 1.96 Å", "spin_on_each_atom": {"HSE06": -0.008, "DD-PBE0": -0.007, "r²SCAN": -0.008, "PBEsol": -0.002, "PBEsol on the mesh": -0.002}, "spin_in_its_sphere_in_HSE06": {"s": -0.006, "p": -0.012, "d": 0.008}, "isotropic_a_MHz": {"HSE06": -96.5, "DD-PBE0": -91.7, "r²SCAN": -89.0, "PBEsol": -55.1, "PBEsol on the mesh": -59.2}, "axial_b_MHz": {"HSE06": 1.35, "DD-PBE0": 1.78, "r²SCAN": 2.14, "PBEsol": 2.34, "PBEsol on the mesh": 2.52}, "principal_values_in_HSE06_MHz": [-98.8, -96.9, -93.8], "axis_of_b_in_HSE06": "0.96 0.17 0.20", "quadrupole_coupling_eQVzz/h_MHz": {"HSE06": 21.6, "DD-PBE0": 20.5, "r²SCAN": 17.9, "PBEsol": 13.6, "PBEsol on the mesh": 14.5}, "η_in_HSE06": 0.28}, {"nucleus": "⁶⁹Ga", "count": 1, "place_Å": "-2.40 -2.33 -2.66", "from_the_nearest_atom_with_the_most_spin_Å": 1.98, "neighbours": "4 N at 1.92 to 1.98 Å", "spin_on_each_atom": {"HSE06": -0.006, "DD-PBE0": -0.005, "r²SCAN": -0.006, "PBEsol": 0.0, "PBEsol on the mesh": 0.0}, "spin_in_its_sphere_in_HSE06": {"s": -0.005, "p": -0.011, "d": 0.009}, "isotropic_a_MHz": {"HSE06": -83.3, "DD-PBE0": -81.0, "r²SCAN": -84.1, "PBEsol": -53.1, "PBEsol on the mesh": -56.8}, "axial_b_MHz": {"HSE06": -2.02, "DD-PBE0": -1.94, "r²SCAN": -2.19, "PBEsol": -1.96, "PBEsol on the mesh": -1.89}, "principal_values_in_HSE06_MHz": [-87.3, -83.2, -79.4], "quadrupole_coupling_eQVzz/h_MHz": {"HSE06": 25.6, "DD-PBE0": 24.3, "r²SCAN": 21.5, "PBEsol": 16.5, "PBEsol on the mesh": 17.5}, "η_in_HSE06": 0.27}, {"nucleus": "⁶⁹Ga", "count": 1, "place_Å": "-5.56 -4.15 0.06", "from_the_nearest_atom_with_the_most_spin_Å": 3.38, "neighbours": "4 N at 1.93 to 1.95 Å", "spin_on_each_atom": {"HSE06": -0.002, "DD-PBE0": -0.002, "r²SCAN": -0.002, "PBEsol": -0.001, "PBEsol on the mesh": -0.001}, "spin_in_its_sphere_in_HSE06": {"s": -0.001, "p": -0.001}, "isotropic_a_MHz": {"HSE06": -11.3, "DD-PBE0": -12.4, "r²SCAN": -16.5, "PBEsol": -14.8, "PBEsol on the mesh": -14.6}, "axial_b_MHz": {"HSE06": 0.53, "DD-PBE0": 0.52, "r²SCAN": 0.57, "PBEsol": 0.57, "PBEsol on the mesh": 0.52}, "principal_values_in_HSE06_MHz": [-12.1, -11.7, -10.3], "axis_of_b_in_HSE06": "0.84 0.48 -0.24", "quadrupole_coupling_eQVzz/h_MHz": {"HSE06": -3.89, "DD-PBE0": -3.8, "r²SCAN": -3.36, "PBEsol": -2.41, "PBEsol on the mesh": -2.73}, "η_in_HSE06": 0.32}, {"nucleus": "¹⁴N", "count": 1, "place_Å": "-3.98 -5.10 -0.59", "from_the_nearest_atom_with_the_most_spin_Å": 2.89, "neighbours": "4 Ga at 1.92 to 1.96 Å", "spin_on_each_atom": {"HSE06": 0.06, "DD-PBE0": 0.066, "r²SCAN": 0.069, "PBEsol": 0.06, "PBEsol on the mesh": 0.06}, "spin_in_its_sphere_in_HSE06": {"s": 0.002, "p": 0.045}, "isotropic_a_MHz": {"HSE06": 3.97, "DD-PBE0": 3.39, "r²SCAN": 4.88, "PBEsol": 2.0, "PBEsol on the mesh": 2.02}, "core's_part_of_a_in_HSE06_MHz": -3.38, "axial_b_MHz": {"HSE06": 3.43, "DD-PBE0": 3.7, "r²SCAN": 3.84, "PBEsol": 3.2, "PBEsol on the mesh": 3.18}, "principal_values_in_HSE06_MHz": [10.8, 0.55, 0.54], "axis_of_b_in_HSE06": "0.58 0.82 0.03", "quadrupole_coupling_eQVzz/h_MHz": {"HSE06": 0.26, "DD-PBE0": 0.3, "r²SCAN": 0.31, "PBEsol": 0.29, "PBEsol on the mesh": 0.26}, "η_in_HSE06": 0.42}], "agreement_between_methods": {"about": "Each is against HSE06. The overlap is 1 − Σ|s − s′|/Σ(|s| + |s′|) over all atoms, and is 1 where their spins are the same. The counts and the mean are over the shells above that have a principal value of 5 MHz or more in HSE06, and the mean is of the changes' sizes, in the principal value whose axis lies nearest to that of HSE06's largest.", "DD-PBE0": {"overlap_of_the_atoms'_spins": 0.95, "shells_with_the_same_sign_of_a": "7 of 7", "same_strongest_shell": false, "mean_change_in_the_largest_principal_value_percent": 7}, "r²SCAN": {"overlap_of_the_atoms'_spins": 0.86, "shells_with_the_same_sign_of_a": "7 of 7", "same_strongest_shell": true, "mean_change_in_the_largest_principal_value_percent": 17}, "PBEsol": {"overlap_of_the_atoms'_spins": 0.63, "shells_with_the_same_sign_of_a": "6 of 7", "same_strongest_shell": false, "mean_change_in_the_largest_principal_value_percent": 42}}, "host_crystal": {"space_group": "P6_3mc", "primitive_cell_Å": ["3.1839 0.0000 0.0000", "-1.5920 2.7574 0.0000", "0.0000 0.0000 5.1846"], "supercell_matrix": [[3, -1, 1], [-2, -3, 2], [1, -2, -2]], "nearest_image_Å": 12.6}, "run_times": ["a rough start in PBEsol or PBEsol+U, an HSE06 relaxation, and the couplings in HSE06 and then in the three other methods, and in PBEsol on a mesh, in VASP (156 atoms): 9,403 s on 32 vCPUs (Intel Xeon)."]}